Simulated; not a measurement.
{"formula": "Hg3AsI3", "space_group": "Pm", "property": "band gap", "method": {"name": "HSE06, without phonons or spin–orbit coupling, but for the values that name the coupling", "program": "dft", "known_error": "In our tests on 150 semiconductors to which it gave 1 to 4 eV, HSE06 missed the measured gap by 0.3 eV on average, and was up to about 1 eV too narrow in ionic ones."}, "notes": ["The change that spin–orbit coupling makes to the gap is from HSE06 made self-consistent with it.", "In our tests on 16 gaps under 4 eV, HSE06 with the coupling was 0.2 eV narrower than measured on average, and it can be 1 eV narrower in an ionic crystal."], "caution": "The crystal's structure or ground state is in some doubt; see the notes after the results.", "values": {"band_gap_eV": 1.06, "gap_type": "direct", "valence_top_at": "Γ", "conduction_bottom_at": "Γ", "least_direct_gap_eV": 1.06, "band_gap_with_spin_orbit_eV": 0.95, "least_direct_gap_with_spin_orbit_eV": 0.95}, "structure": {"cell": {"a": 7.404, "b": 4.681, "c": 7.201, "beta": 78.21}, "sites": [["Hg", "1a", 0, 0, 0], ["Hg", "1a", 0.5301, 0, 0.888], ["Hg", "1b", 0.2335, 0.5, 0.5818], ["As", "1a", 0.263, 0, 0.7179], ["I", "1a", 0.6591, 0, 0.2326], ["I", "1b", 0.1949, 0.5, 0.1925], ["I", "1b", 0.7743, 0.5, 0.707]], "relaxed_in": "r²SCAN+rVV10", "starting_structure": "a calculated one, made by putting other elements into a structure from the Materials Project or the Crystallography Open Database and relaxing it with the learned potential PET-OMat"}, "ground_state": {"method": "r²SCAN+rVV10", "program": "dft", "energy_above_hull_meV_per_atom": 36, "band_gap_eV": 0.62, "band_gap_with_spin_orbit_eV": 0.55, "magnetic_order": "none"}, "notes_on_the_results": {"notes": ["The coupling changes the ground state's gap by at most a third, and on average narrows its direct gaps by under a third of the least one, so the bands are taken not to be inverted by it.", "The remaining notes are on the crystal's structure and ground state.", "The crystal's relaxation moved far from the starting structure."]}, "run_times": {"this_property": ["HSE06 single point with band energies, 3 runs (7 atoms): from 19 s (24 k-points, bands at 3 k-points) to 36 s (45 k-points, bands at 4 k-points) on 16 vCPUs (Intel Xeon), summing to 84 s.", "HSE06+SOC single point with band energies (7 atoms, 45 k-points, bands at 1 k-point): 1.9 min on 32 vCPUs (Intel Xeon).", "Together these used 82 vCPU-minutes."]}}